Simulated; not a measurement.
{"formula": "SrMg4Pd", "space_group": "Pmma", "property": "orbital make-up of the electronic states", "method": {"name": "r²SCAN, with Löwdin's projections of the states", "program": "our DFT code", "known_error": "In our tests on 61 crystals, our DFT code and VASP agreed within 0.05 eV on a centre and 1 point on a share nine times in ten, but another choice of orbitals often changes a share by 10 to 60% of itself, and typically moves a centre by 0.1 eV, or by 0.3 for an early metal's d and 0.7 for a metal's p."}, "notes": ["Our DFT code projects the states on free atoms' orbitals, made orthogonal by Löwdin's method, and our own script averages over energy, so counts and shares are approximate.", "A shell's centre is the mean energy of the middle 80% of its filled states, over all its element's atoms, and its marks are the means around their 10% and 90% points. Its count includes its share of the bonds, so a formally empty shell has one too.", "Energies are from the Fermi level, and states are counted down to −12 eV. A shell may have gaps between its marks, so its centre is a mean and needn't be a level. Weight in a distant band can pull a mark far out, and the centre too.", "Densities of states are of both spins, and are converged to about 5%, except beside narrow peaks and in dips. Those at the Fermi level are averaged over about 0.1 eV, so beside a steep edge they take in its tail.", "The empty d shell of Sr is projected on for the shares, and not for the counts.", "The d shell of Sr is wide enough to take in part of the neighbours' states, so its weight at the Fermi level can be too high."], "caution": "Some of these results are doubtful; see the notes after them.", "structure": {"cell": {"a": 8.824, "b": 4.324, "c": 7.85}, "sites": [["Sr", "2e", 0.25, 0, 0.4075], ["Mg", "2a", 0, 0, 0], ["Mg", "2f", 0.25, 0.5, 0.0388], ["Mg", "4j", 0.0674, 0.5, 0.7117], ["Pd", "2e", 0.25, 0, 0.8104]], "relaxed_in": "r²SCAN", "starting_structure": "a calculated one from the Open Quantum Materials Database"}, "values": {"filled_shells": {"Pd 4d": {"electrons_per_atom": 9.7, "centre_eV": -3.28, "lower_mark_eV": -3.8, "upper_mark_eV": -2.5}}, "states_at_the_fermi_level_per_eV_per_atom": 0.52, "mean_states_per_eV_per_atom_in_ranges_from_the_fermi_level": {"−1.5 to 0 eV": 0.44, "−0.3 to 0 eV": 0.51, "0 to 0.3 eV": 0.52, "0 to 1.5 eV": 0.42}, "shares_at_the_fermi_level_percent": {"Sr 4d": 31, "Pd 4d": 3, "the rest": 66}, "states_at_the_fermi_level_per_eV_per_atom_of_its_element": {"Sr 4d": 0.96, "Pd 4d": 0.1}}, "ground_state": {"method": "r²SCAN", "program": "our DFT code", "energy_above_hull_meV_per_atom": 3, "magnetic_order": "none"}, "notes_on_the_results": {"notes": ["Within 1.5 eV of the Fermi level the density of states, per eV and atom and averaged over about 0.1 eV, is highest (0.54) at +0.05 eV. Within 1.5 eV of the Fermi level it is lowest (0.27) at +1.30 eV.", "The rest of the states lies in shells that aren't named, such as most elements' outer s, or in no orbital, as between the atoms. At the Fermi level it is so large that the named shells are a poor description. Most metals' empty p shells aren't projected on, so their neighbours' counts and shares take in part of that weight."]}, "run_times": {"this_property": ["Our DFT code, r²SCAN single point with density of states, 2 runs (12 atoms, 160 k-points, 1,080-point k-mesh for the density of states): 31 to 42 s each on 16 vCPUs (AMD EPYC).", "Of these, the runs added for the analysis of the shells (methods run: r²SCAN) used 8.3 vCPU-minutes.", "Of these, the runs added for the analysis of the Fermi level (methods run: r²SCAN) used 11 vCPU-minutes.", "A calculation may also rest on runs that weren't added for it."]}}